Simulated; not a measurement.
{"material": "amorphous Ba₀.₆Al₀.₄O₁.₂ on Si", "family": "amorphous insulators on silicon, germanium and other cubic channels", "design": {"channel": "Si", "host": "Ba", "guest": "Al", "share": 0.4, "nitrogen": 0}, "what": "one cell of amorphous Ba₀.₆Al₀.₄O₁.₂", "formula": "Al18Ba27O54", "method": "Quenched from the melt with the learned potential PET-MAD, which also gave the vibrations, and relaxed with its cell in r²SCAN (our DFT code). The gap with vibrations is from one snapshot, so its difference from the gap at rest is noisy. A gap is at Γ. It passes over one filled level for every 20 anions, and up to as many empty ones that are spread over fewer than ten atoms. Our DFT code is version 0.2.0, and VASP is version 6.6.1, in our patched build r10. PET-MAD gives forces in two ways, as the gradient of its energy and by a quicker direct prediction, which needn't agree with it. This cell was quenched with the gradient, and the glasses in the method's own check against measurements with the direct forces. The optical permittivity is from r²SCAN in VASP.", "check_against_measurements": {"summary": "This method failed its check, against internal photoemission from one group on 12 channels and photoemission from seven groups on silicon. Between channels, a change in the insulator's conduction edge over the channel's valence edge was 0.68 eV off (root mean square), where 0.5 was allowed and predicting no change gives 0.70. A change of insulator was 0.69 eV off for electrons, against 0.64, and 0.87 for holes, against 0.92. Without silica, both were about twice as far off as predicting no change. Against internal photoemission, the conduction edges of insulators other than silica lay 0.5 eV too low on silicon, on average, and 0.5 eV too high on germanium. Barriers for holes were 0.7 eV too high on average, and Al₂O₃'s and HfO₂'s on silicon 0.9 to 2.3 eV too high. Nine of the alloy channels weren't compared, SiGe among them. The channel's gap, which the barrier for electrons subtracts, is unchecked, as are the density, the permittivity and the bonds.", "properties": {}}, "caveats": ["By our own rule, a cell is partly crystallised if its cations' strongest Bragg peak is over half a perfect crystal's. Glassy ones have 0.15 to 0.4 of it, and some lie between.", "The hybrid's gaps of these glasses can miss those of real films by about 2 eV either way. Silica's is 9.9 eV against a measured 8.9 (Afanas'ev and Stesmans, 2000)."], "quench_ps": 13.8, "partly_crystallised": false, "density_g_cm3": 4.55, "optical_permittivity_zz": 3.107, "gap_ev": {"r2scan": 2.943, "hse06": 3.82, "dielectric_dependent_pbe0": 5.134, "dielectric_dependent_pbe0_with_vibrations": 4.917}, "cations": {"Al": {"anions_around": 4.0, "median_bond_angstrom": 1.771}, "Ba": {"anions_around": 5.741, "median_bond_angstrom": 2.737}}, "largest_force_left_ev_angstrom": 0.053, "structure_from_learned_potential": {"lattice_angstrom": [[12.363, 0.0, 0.0], [0.0, 12.363, 0.0], [0.0, 0.0, 12.363]], "sites_fractional": [["Al", 0.5586, 0.1479, 0.5581], ["O", 0.9209, 0.5292, 0.5452], ["O", 0.9457, 0.3516, 0.7024], ["Ba", 0.6369, 0.1326, 0.8247], ["Al", 0.5615, 0.8401, 0.8882], ["Ba", 0.6789, 0.3249, 0.0874], ["Ba", 0.6314, 0.8647, 0.5435], ["Al", 0.906, 0.6477, 0.6284], ["O", 0.0672, 0.9661, 0.4702], ["O", 0.5651, 0.4976, 0.0091], ["O", 0.2619, 0.5574, 0.3244], ["Ba", 0.863, 0.9246, 0.6643], ["O", 0.5308, 0.8841, 0.378], ["Ba", 0.5049, 0.8378, 0.1652], ["O", 0.5704, 0.3479, 0.2628], ["Ba", 0.2473, 0.0665, 0.5709], ["Ba", 0.3394, 0.0046, 0.8759], ["O", 0.964, 0.1283, 0.3457], ["Al", 0.2238, 0.362, 0.5916], ["Ba", 0.0143, 0.3019, 0.4545], ["O", 0.8342, 0.9502, 0.4434], ["O", 0.564, 0.2627, 0.6543], ["Ba", 0.3679, 0.5668, 0.5122], ["O", 0.3087, 0.3601, 0.2219], ["Ba", 0.9914, 0.2368, 0.1703], ["Al", 0.6384, 0.6173, 0.9796], ["Ba", 0.6925, 0.025, 0.2962], ["O", 0.6122, 0.1872, 0.4315], ["Ba", 0.8479, 0.9729, 0.0279], ["Al", 0.2185, 0.4205, 0.3156], ["Al", 0.4257, 0.7686, 0.6856], ["O", 0.1618, 0.9703, 0.7411], ["Ba", 0.1656, 0.8048, 0.6029], ["O", 0.9902, 0.1199, 0.0016], ["Al", 0.9988, 0.4707, 0.6538], ["Al", 0.795, 0.7365, 0.1599], ["O", 0.547, 0.6903, 0.6616], ["Al", 0.5545, 0.0784, 0.05], ["O", 0.3346, 0.7525, 0.4033], ["O", 0.7199, 0.8556, 0.1764], ["Al", 0.9452, 0.0429, 0.4584], ["O", 0.9215, 0.1164, 0.5809], ["O", 0.3341, 0.7045, 0.1693], ["O", 0.9667, 0.5817, 0.7417], ["O", 0.9503, 0.9241, 0.8454], ["Ba", 0.0407, 0.1698, 0.7667], ["Ba", 0.1552, 0.98, 0.2804], ["Ba", 0.965, 0.5352, 0.1713], ["O", 0.138, 0.763, 0.2785], ["O", 0.5574, 0.7329, 0.9799], ["Ba", 0.9083, 0.7106, 0.9059], ["Ba", 0.7367, 0.5647, 0.4414], ["Ba", 0.5529, 0.4303, 0.8085], ["O", 0.872, 0.3789, 0.0884], ["O", 0.1507, 0.9492, 0.9739], ["Ba", 0.441, 0.5112, 0.1854], ["Al", 0.4546, 0.317, 0.5762], ["O", 0.1153, 0.7663, 0.8412], ["O", 0.1996, 0.1626, 0.9068], ["O", 0.355, 0.3865, 0.6469], ["O", 0.1585, 0.2405, 0.6122], ["O", 0.3208, 0.9891, 0.3924], ["O", 0.2397, 0.3723, 0.4499], ["O", 0.5499, 0.9619, 0.9619], ["O", 0.9702, 0.7609, 0.582], ["O", 0.4848, 0.1753, 0.967], ["Ba", 0.7787, 0.2699, 0.6104], ["O", 0.0825, 0.3966, 0.283], ["Al", 0.2631, 0.6973, 0.2926], ["Al", 0.3989, 0.8769, 0.4323], ["O", 0.4956, 0.0529, 0.1745], ["Al", 0.0918, 0.9047, 0.8474], ["O", 0.3161, 0.6801, 0.6794], ["Al", 0.6679, 0.6945, 0.7396], ["O", 0.42, 0.1827, 0.5326], ["O", 0.9264, 0.779, 0.1117], ["O", 0.0537, 0.5723, 0.9869], ["Ba", 0.1433, 0.7483, 0.0666], ["O", 0.6776, 0.8251, 0.8012], ["O", 0.633, 0.0509, 0.6242], ["Ba", 0.1824, 0.5826, 0.8177], ["O", 0.5187, 0.3999, 0.4789], ["O", 0.4113, 0.8678, 0.5785], ["O", 0.7552, 0.6419, 0.057], ["O", 0.8129, 0.661, 0.282], ["Ba", 0.3092, 0.2682, 0.037], ["O", 0.7698, 0.6859, 0.6399], ["O", 0.7474, 0.3704, 0.4309], ["Al", 0.1272, 0.0884, 0.0059], ["O", 0.6923, 0.1129, 0.0631], ["O", 0.1861, 0.1274, 0.13], ["Al", 0.6168, 0.3283, 0.3939], ["O", 0.7113, 0.3173, 0.8408], ["O", 0.6862, 0.5957, 0.8409], ["Ba", 0.4072, 0.1825, 0.311], ["O", 0.4453, 0.8411, 0.8052], ["Ba", 0.8708, 0.4319, 0.892], ["Ba", 0.9534, 0.7887, 0.3709], ["O", 0.1388, 0.4695, 0.6344]]}, "structure_after_r2scan": {"lattice_angstrom": [[12.354, 0.706, -0.088], [0.706, 12.073, 0.133], [-0.088, 0.133, 12.42]], "sites_fractional": [["Al", 0.5943, 0.1379, 0.5729], ["O", 0.9121, 0.5264, 0.5391], ["O", 0.9569, 0.3757, 0.7198], ["Ba", 0.7167, 0.103, 0.8341], ["Al", 0.5479, 0.8427, 0.8849], ["Ba", 0.6984, 0.3245, 0.1006], ["Ba", 0.6157, 0.8391, 0.5796], ["Al", 0.8595, 0.6501, 0.6086], ["O", 0.0371, 0.943, 0.4676], ["O", 0.5647, 0.5009, 0.045], ["O", 0.2711, 0.5471, 0.3462], ["Ba", 0.8887, 0.9748, 0.6236], ["O", 0.508, 0.7343, 0.4194], ["Ba", 0.483, 0.8522, 0.1713], ["O", 0.5749, 0.3086, 0.2614], ["Ba", 0.2234, 0.0494, 0.5517], ["Ba", 0.3986, 0.0855, 0.7925], ["O", 0.1036, 0.1365, 0.3799], ["Al", 0.2365, 0.3543, 0.6061], ["Ba", 0.0257, 0.3265, 0.4651], ["O", 0.9164, 0.0502, 0.2857], ["O", 0.5884, 0.2611, 0.6559], ["Ba", 0.3845, 0.5747, 0.534], ["O", 0.3137, 0.3468, 0.2366], ["Ba", 0.0366, 0.2376, 0.1859], ["Al", 0.6235, 0.6168, 0.9932], ["Ba", 0.695, 0.0582, 0.2654], ["O", 0.631, 0.1733, 0.4421], ["Ba", 0.9049, 0.0102, 0.0576], ["Al", 0.2279, 0.4135, 0.3342], ["Al", 0.3966, 0.7736, 0.7038], ["O", 0.1009, 0.9764, 0.7126], ["Ba", 0.1188, 0.777, 0.6028], ["O", 0.0306, 0.1626, 0.9939], ["Al", 0.9989, 0.4898, 0.6545], ["Al", 0.7786, 0.7493, 0.1522], ["O", 0.5116, 0.6697, 0.6916], ["Al", 0.5684, 0.0855, 0.0272], ["O", 0.2702, 0.7611, 0.4242], ["O", 0.6902, 0.8592, 0.2045], ["Al", 0.9838, 0.0749, 0.4101], ["O", 0.9148, 0.1541, 0.5132], ["O", 0.3186, 0.7182, 0.1954], ["O", 0.9591, 0.6198, 0.715], ["O", 0.9146, 0.9663, 0.8426], ["Ba", 0.0571, 0.1879, 0.7861], ["Ba", 0.1857, 0.9488, 0.2809], ["Ba", 0.9712, 0.5448, 0.1724], ["O", 0.1048, 0.7349, 0.266], ["O", 0.5342, 0.7415, 0.9854], ["Ba", 0.8772, 0.7386, 0.8936], ["Ba", 0.7045, 0.5992, 0.4073], ["Ba", 0.5521, 0.3904, 0.8414], ["O", 0.8848, 0.3755, 0.1082], ["O", 0.1179, 0.9462, 0.9624], ["Ba", 0.4424, 0.5011, 0.2141], ["Al", 0.4617, 0.303, 0.5847], ["O", 0.0753, 0.7741, 0.8291], ["O", 0.2424, 0.1365, 0.9079], ["O", 0.3652, 0.3804, 0.6612], ["O", 0.196, 0.2283, 0.6487], ["O", 0.3727, 0.9555, 0.3685], ["O", 0.2487, 0.3473, 0.4642], ["O", 0.5632, 0.9746, 0.9365], ["O", 0.8528, 0.7788, 0.543], ["O", 0.5116, 0.2005, 0.9418], ["Ba", 0.7826, 0.3326, 0.6146], ["O", 0.0922, 0.4081, 0.2967], ["Al", 0.2387, 0.687, 0.3061], ["Al", 0.3904, 0.8283, 0.4421], ["O", 0.4964, 0.076, 0.1472], ["Al", 0.0589, 0.9177, 0.835], ["O", 0.2882, 0.6939, 0.6981], ["Al", 0.6408, 0.6569, 0.7533], ["O", 0.4466, 0.1575, 0.564], ["O", 0.8999, 0.7999, 0.0995], ["O", 0.0451, 0.5786, 0.9796], ["Ba", 0.1342, 0.7468, 0.058], ["O", 0.6581, 0.7924, 0.7993], ["O", 0.67, 0.0277, 0.6359], ["Ba", 0.169, 0.5808, 0.8222], ["O", 0.4943, 0.3753, 0.4679], ["O", 0.3902, 0.8589, 0.5826], ["O", 0.7436, 0.6553, 0.0529], ["O", 0.8197, 0.664, 0.2677], ["Ba", 0.34, 0.2266, 0.0671], ["O", 0.7269, 0.6284, 0.6432], ["O", 0.7183, 0.3943, 0.4258], ["Al", 0.1565, 0.0769, 0.9986], ["O", 0.7056, 0.1052, 0.0559], ["O", 0.2107, 0.0832, 0.129], ["Al", 0.6128, 0.3177, 0.3959], ["O", 0.7416, 0.303, 0.8461], ["O", 0.6685, 0.5658, 0.8628], ["Ba", 0.4106, 0.175, 0.3444], ["O", 0.4298, 0.8671, 0.8017], ["Ba", 0.8731, 0.4364, 0.9104], ["Ba", 0.9272, 0.8173, 0.3401], ["O", 0.1393, 0.4704, 0.6336]]}, "run_times": ["r²SCAN and HSE06 on the channel's crystal in our DFT code (8 atoms): 26 s on 16 vCPUs (Intel Xeon).", "melt and quench of the insulator on the channel with PET-MAD, 10 runs (214 atoms): 569 to 1,355 s each on 16 vCPUs (AMD EPYC, Intel Xeon).", "r²SCAN relaxation of the stack in our DFT code, 10 runs (214 atoms): 150 to 335 s each on 16 vCPUs (AMD EPYC, Intel Xeon).", "melt, quench and vibrations of the glass with PET-MAD, on its energy's gradient, 6 runs (99 atoms): 3,302 to 3,413 s each on 4 vCPUs (AMD EPYC).", "r²SCAN relaxation of the glass in our DFT code, 6 runs (99 atoms): 122 to 548 s each on 16 vCPUs (AMD EPYC).", "levels of the glass in our DFT code, once with HSE06 and twice with dielectric-dependent PBE0, 6 runs (99 atoms): 200 to 406 s each on 16 vCPUs (AMD EPYC)."]}